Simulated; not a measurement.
{"material": "amorphous Al₀.₉Ta₀.₁O₁.₆ on 4H-SiC", "family": "amorphous insulators on GaN and silicon carbide", "design": {"channel": "4H-SiC", "host": "Al", "guest": "Ta", "share": 0.1, "nitrogen": 0}, "what": "one cell of amorphous Al₀.₉Ta₀.₁O₁.₆", "formula": "Al41Ta5O74", "method": "Quenched from the melt with the learned potential PET-MAD, which also gave the vibrations, and relaxed with its cell in r²SCAN (our DFT code). The gap with vibrations is from one snapshot, so its difference from the gap at rest is noisy. A gap is at Γ. It passes over one filled level for every 20 anions, and up to as many empty ones that are spread over fewer than ten atoms. Our DFT code is version 0.2.0, and VASP is version 6.6.1, in our patched build r10. PET-MAD gives forces in two ways, as the gradient of its energy and by a quicker direct prediction, which needn't agree with it. This cell was quenched with the gradient, and the glasses in the method's own check against measurements with the direct forces. The optical permittivity is from r²SCAN in VASP.", "check_against_measurements": {"summary": "Barriers for holes were compared with 18 photoemission values from three groups, mostly of simple oxides on GaN. A change of insulator within one group's values was 0.63 eV off, against 1.03 eV for predicting no change, but among the metal oxides alone it was hardly better than predicting no change. Barriers for electrons failed the same check (1.6 eV off, no better than no change), and oxynitrides, the interface's own dipole and the other properties are unchecked.", "properties": {"barrier for holes": {"bar": "missed, with an error in a change of 0.63 eV, where 0.5 was allowed and predicting no change gives 1.03", "least_change_taken_as_resolved": "0.65 eV"}}, "failed": {"barrier for electrons": "an error in a change of 1.63 eV, against a bar of 0.50 and 1.60 for predicting no change"}}, "known_limit": "Against 12 measured cases on GaN and SiC, ten of this method's conduction edges were within about 0.8 eV, as often high as low. MgO's was about 3 eV too low, and that of an oxide of Al and Ti 1.5 eV too high. So a change in the barrier for electrons between insulators was no better than predicting none.", "caveats": ["By our own rule, a cell is partly crystallised if its cations' strongest Bragg peak is over half a perfect crystal's. Glassy ones have 0.15 to 0.4 of it, and some lie between.", "The hybrid's gaps of these glasses can miss those of real films by about 2 eV either way. Silica's is 9.9 eV against a measured 8.9 (Afanas'ev and Stesmans, 2000), and MgO's barriers on GaN are 2.3 eV for holes and 0.1 for electrons, against a measured 1.2 and 2.8 (Supardan and colleagues, 2019)."], "quench_ps": 14.4, "partly_crystallised": false, "density_g_cm3": 3.804, "optical_permittivity_zz": 2.873, "gap_ev": {"r2scan": 4.864, "hse06": 5.946, "dielectric_dependent_pbe0": 7.685, "dielectric_dependent_pbe0_with_vibrations": 7.229}, "cations": {"Al": {"anions_around": 4.415, "median_bond_angstrom": 1.8}, "Ta": {"anions_around": 5.8, "median_bond_angstrom": 2.013}}, "largest_force_left_ev_angstrom": 0.028, "structure_from_learned_potential": {"lattice_angstrom": [[11.232, 0.0, 0.0], [0.0, 11.232, 0.0], [0.0, 0.0, 11.232]], "sites_fractional": [["O", 0.1655, 0.4649, 0.028], ["O", 0.8898, 0.338, 0.9572], ["O", 0.3449, 0.336, 0.3651], ["O", 0.5931, 0.9342, 0.2422], ["Al", 0.9981, 0.4642, 0.3104], ["O", 0.2429, 0.8084, 0.724], ["Al", 0.1434, 0.6014, 0.521], ["O", 0.6334, 0.1806, 0.1985], ["Al", 0.1764, 0.344, 0.1228], ["O", 0.2688, 0.0511, 0.7343], ["O", 0.6207, 0.637, 0.652], ["O", 0.8335, 0.8215, 0.2959], ["Al", 0.6027, 0.1549, 0.8521], ["O", 0.1729, 0.7107, 0.1082], ["Al", 0.5311, 0.5134, 0.0626], ["O", 0.161, 0.4089, 0.5307], ["Al", 0.6985, 0.3446, 0.6922], ["Al", 0.1333, 0.0897, 0.8125], ["Al", 0.1476, 0.0718, 0.0956], ["Al", 0.1222, 0.8722, 0.6329], ["Ta", 0.4595, 0.6328, 0.5377], ["O", 0.7994, 0.0641, 0.3193], ["Al", 0.4181, 0.2837, 0.7165], ["Al", 0.7641, 0.5873, 0.593], ["O", 0.036, 0.9682, 0.1032], ["Al", 0.6342, 0.0687, 0.3237], ["Al", 0.6039, 0.3226, 0.2549], ["O", 0.7748, 0.2159, 0.486], ["Al", 0.1952, 0.3143, 0.4088], ["O", 0.8473, 0.1277, 0.1018], ["O", 0.2968, 0.6375, 0.5071], ["Al", 0.9566, 0.296, 0.8145], ["O", 0.4639, 0.456, 0.9286], ["O", 0.7564, 0.8261, 0.824], ["O", 0.2666, 0.5987, 0.8951], ["O", 0.8794, 0.6117, 0.6873], ["Al", 0.7899, 0.8869, 0.6808], ["Al", 0.5419, 0.9108, 0.5342], ["O", 0.0912, 0.2155, 0.7034], ["O", 0.0432, 0.9829, 0.7227], ["O", 0.6884, 0.4807, 0.0637], ["O", 0.2855, 0.3611, 0.7751], ["Al", 0.1351, 0.6152, 0.9903], ["Al", 0.6091, 0.7624, 0.767], ["O", 0.8634, 0.8377, 0.5551], ["O", 0.8138, 0.0388, 0.6714], ["O", 0.411, 0.602, 0.7067], ["O", 0.4124, 0.9639, 0.5991], ["O", 0.3073, 0.3025, 0.0335], ["O", 0.6344, 0.8727, 0.6531], ["O", 0.1444, 0.5825, 0.6815], ["Al", 0.9017, 0.1745, 0.3913], ["Ta", 0.3197, 0.7199, 0.1792], ["O", 0.6207, 0.819, 0.0363], ["O", 0.1866, 0.9624, 0.5235], ["O", 0.6745, 0.6622, 0.2102], ["O", 0.5733, 0.2765, 0.3998], ["O", 0.9228, 0.3411, 0.3846], ["O", 0.6326, 0.1905, 0.701], ["Ta", 0.4115, 0.9827, 0.1987], ["Al", 0.6933, 0.8131, 0.1879], ["Al", 0.0025, 0.5784, 0.7672], ["Ta", 0.927, 0.752, 0.4305], ["O", 0.0364, 0.4226, 0.7797], ["Al", 0.9499, 0.2067, 0.0245], ["O", 0.3414, 0.8437, 0.2881], ["Al", 0.7425, 0.3908, 0.9508], ["O", 0.2115, 0.1604, 0.4443], ["O", 0.086, 0.2207, 0.0957], ["O", 0.7197, 0.4176, 0.295], ["O", 0.6732, 0.0401, 0.936], ["O", 0.0391, 0.5908, 0.4011], ["O", 0.2203, 0.0837, 0.9522], ["O", 0.5693, 0.6562, 0.8781], ["O", 0.0218, 0.6519, 0.8984], ["O", 0.4473, 0.1848, 0.844], ["Al", 0.3579, 0.164, 0.976], ["Al", 0.4894, 0.7661, 0.9752], ["Al", 0.3022, 0.4372, 0.9272], ["Al", 0.7318, 0.8951, 0.9624], ["O", 0.3894, 0.2054, 0.58], ["O", 0.9154, 0.5227, 0.1964], ["O", 0.8094, 0.633, 0.4495], ["Al", 0.2892, 0.0745, 0.5727], ["Al", 0.7694, 0.3645, 0.4342], ["O", 0.504, 0.517, 0.4327], ["Al", 0.4132, 0.468, 0.3161], ["O", 0.509, 0.7741, 0.4711], ["Al", 0.763, 0.539, 0.1991], ["O", 0.5284, 0.3911, 0.6956], ["O", 0.7005, 0.4477, 0.8141], ["O", 0.3198, 0.5788, 0.2678], ["Al", 0.2681, 0.6523, 0.75], ["Al", 0.7093, 0.1159, 0.5839], ["O", 0.4456, 0.6448, 0.0789], ["Al", 0.4333, 0.2188, 0.4254], ["O", 0.4693, 0.847, 0.8284], ["O", 0.6269, 0.03, 0.4816], ["Ta", 0.9182, 0.9686, 0.2241], ["O", 0.0713, 0.7512, 0.5451], ["O", 0.3874, 0.8527, 0.0708], ["O", 0.8509, 0.2626, 0.7087], ["O", 0.8084, 0.8995, 0.0991], ["Al", 0.0967, 0.0384, 0.4153], ["O", 0.2597, 0.054, 0.1989], ["O", 0.6611, 0.2555, 0.9613], ["O", 0.9825, 0.106, 0.5092], ["Al", 0.1511, 0.3687, 0.6841], ["O", 0.1335, 0.3789, 0.2741], ["Al", 0.9548, 0.1155, 0.6613], ["Al", 0.698, 0.1383, 0.0639], ["O", 0.0151, 0.1112, 0.293], ["O", 0.9963, 0.1534, 0.8839], ["O", 0.4547, 0.0832, 0.0669], ["Al", 0.3585, 0.9177, 0.741], ["O", 0.0234, 0.8996, 0.3526], ["O", 0.4553, 0.0858, 0.3382], ["O", 0.4976, 0.4209, 0.1908], ["O", 0.7351, 0.4348, 0.5671], ["Al", 0.5411, 0.5209, 0.7935]]}, "structure_after_r2scan": {"lattice_angstrom": [[11.495, 0.396, -0.05], [0.396, 10.985, -0.011], [-0.05, -0.011, 11.057]], "sites_fractional": [["O", 0.1536, 0.4754, 0.0186], ["O", 0.9012, 0.3526, 0.9445], ["O", 0.3434, 0.3286, 0.3616], ["O", 0.5862, 0.9365, 0.2649], ["Al", 0.9933, 0.4629, 0.3142], ["O", 0.2513, 0.8112, 0.7228], ["Al", 0.1491, 0.6016, 0.5149], ["O", 0.6425, 0.1638, 0.182], ["Al", 0.1702, 0.352, 0.1161], ["O", 0.2738, 0.0555, 0.7226], ["O", 0.6136, 0.626, 0.6546], ["O", 0.8396, 0.8207, 0.27], ["Al", 0.6033, 0.163, 0.854], ["O", 0.1693, 0.7263, 0.1047], ["Al", 0.5296, 0.5015, 0.0591], ["O", 0.1654, 0.4235, 0.5254], ["Al", 0.7025, 0.3376, 0.69], ["Al", 0.144, 0.1014, 0.804], ["Al", 0.1507, 0.0682, 0.0874], ["Al", 0.1339, 0.8746, 0.6262], ["Ta", 0.4585, 0.624, 0.5361], ["O", 0.8052, 0.0669, 0.3249], ["Al", 0.4149, 0.2911, 0.7163], ["Al", 0.7593, 0.6003, 0.5899], ["O", 0.0364, 0.9737, 0.0924], ["Al", 0.6476, 0.0735, 0.3261], ["Al", 0.6103, 0.3061, 0.2457], ["O", 0.7686, 0.2179, 0.4935], ["Al", 0.1966, 0.3173, 0.4074], ["O", 0.8639, 0.1533, 0.108], ["O", 0.2975, 0.6374, 0.5056], ["Al", 0.9663, 0.3058, 0.7968], ["O", 0.4628, 0.4514, 0.925], ["O", 0.7463, 0.815, 0.8336], ["O", 0.2667, 0.6093, 0.9007], ["O", 0.8598, 0.6721, 0.6864], ["Al", 0.7992, 0.8487, 0.6811], ["Al", 0.5504, 0.9002, 0.5269], ["O", 0.1064, 0.2472, 0.7238], ["O", 0.0587, 0.9861, 0.722], ["O", 0.6854, 0.4755, 0.069], ["O", 0.2862, 0.381, 0.7733], ["Al", 0.1311, 0.6326, 0.9845], ["Al", 0.6079, 0.7584, 0.7711], ["O", 0.8567, 0.8506, 0.5304], ["O", 0.8133, 0.0125, 0.6837], ["O", 0.4118, 0.6037, 0.709], ["O", 0.4235, 0.9526, 0.6005], ["O", 0.3046, 0.3109, 0.0338], ["O", 0.6465, 0.8485, 0.6433], ["O", 0.1471, 0.5846, 0.6843], ["Al", 0.9009, 0.1716, 0.4024], ["Ta", 0.3163, 0.7191, 0.1743], ["O", 0.6271, 0.8103, 0.0529], ["O", 0.199, 0.9533, 0.5114], ["O", 0.6671, 0.6612, 0.2394], ["O", 0.5694, 0.2276, 0.3753], ["O", 0.9267, 0.3412, 0.397], ["O", 0.6402, 0.1868, 0.7023], ["Ta", 0.3977, 0.9803, 0.2224], ["Al", 0.6842, 0.8114, 0.2078], ["Al", 0.9916, 0.6095, 0.7546], ["Ta", 0.9297, 0.7554, 0.4171], ["O", 0.0023, 0.4496, 0.7436], ["Al", 0.9583, 0.2162, 0.0147], ["O", 0.3386, 0.8299, 0.2972], ["Al", 0.7504, 0.389, 0.9508], ["O", 0.1958, 0.1661, 0.4534], ["O", 0.0917, 0.2247, 0.0876], ["O", 0.7121, 0.4036, 0.3033], ["O", 0.6547, 0.0354, 0.9332], ["O", 0.0423, 0.5947, 0.3941], ["O", 0.23, 0.0847, 0.9483], ["O", 0.5709, 0.6506, 0.8841], ["O", 0.022, 0.6792, 0.887], ["O", 0.4493, 0.1925, 0.8501], ["Al", 0.3594, 0.1655, 0.9802], ["Al", 0.4963, 0.7653, 0.9857], ["Al", 0.3031, 0.444, 0.9281], ["Al", 0.7188, 0.8914, 0.9666], ["O", 0.3895, 0.2071, 0.5818], ["O", 0.9005, 0.5141, 0.2018], ["O", 0.8193, 0.6307, 0.4483], ["Al", 0.3015, 0.0669, 0.5544], ["Al", 0.7806, 0.3706, 0.4425], ["O", 0.4981, 0.4978, 0.4309], ["Al", 0.4092, 0.458, 0.3097], ["O", 0.5112, 0.7608, 0.4664], ["Al", 0.7512, 0.5317, 0.2096], ["O", 0.528, 0.3885, 0.6895], ["O", 0.6971, 0.4433, 0.8133], ["O", 0.3118, 0.5695, 0.2559], ["Al", 0.2701, 0.653, 0.7502], ["Al", 0.7145, 0.1011, 0.5878], ["O", 0.4507, 0.6411, 0.0831], ["Al", 0.433, 0.2104, 0.4296], ["O", 0.4755, 0.851, 0.8352], ["O", 0.6321, 0.0228, 0.4835], ["Ta", 0.9227, 0.9789, 0.2145], ["O", 0.0686, 0.7541, 0.5477], ["O", 0.3896, 0.8548, 0.0793], ["O", 0.8557, 0.2482, 0.7085], ["O", 0.7892, 0.9511, 0.0943], ["Al", 0.0984, 0.0398, 0.4164], ["O", 0.2406, 0.0406, 0.2109], ["O", 0.6847, 0.2489, 0.9569], ["O", 0.9799, 0.0961, 0.5218], ["Al", 0.1486, 0.3989, 0.6854], ["O", 0.1291, 0.3802, 0.2713], ["Al", 0.9399, 0.095, 0.6778], ["Al", 0.7255, 0.1166, 0.0581], ["O", 0.0109, 0.1138, 0.2968], ["O", 0.999, 0.1497, 0.8745], ["O", 0.434, 0.0894, 0.0982], ["Al", 0.3638, 0.9179, 0.741], ["O", 0.0226, 0.8961, 0.3452], ["O", 0.4059, 0.0622, 0.3813], ["O", 0.4993, 0.4083, 0.1873], ["O", 0.7474, 0.442, 0.5771], ["Al", 0.5418, 0.5187, 0.7914]]}, "run_times": ["r²SCAN and HSE06 on the channel's crystal in our DFT code (8 atoms): 8 s on 16 vCPUs (Intel Xeon).", "melt and quench of the insulator on the channel with PET-MAD, 10 runs (289 atoms): 625 to 1,471 s each on 16 vCPUs (AMD EPYC, Intel Xeon).", "r²SCAN relaxation of the stack in our DFT code, 10 runs (385 atoms): 147 to 243 s each on 16 vCPUs (AMD EPYC).", "melt, quench and vibrations of the glass with PET-MAD, on its energy's gradient, 6 runs (120 atoms): 2,343 to 4,882 s each on 4 vCPUs (AMD EPYC, Intel Xeon).", "r²SCAN relaxation of the glass in our DFT code, 6 runs (120 atoms): 90 to 386 s each on 16 vCPUs (AMD EPYC, Intel Xeon).", "levels of the glass in our DFT code, once with HSE06 and twice with dielectric-dependent PBE0, 6 runs (120 atoms): 142 to 368 s each on 16 vCPUs (AMD EPYC)."]}